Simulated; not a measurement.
{"formula": "Hf2ZrCu9", "space_group": "R-3m", "property": "plasma frequency and Fermi velocity", "method": {"name": "r²SCAN", "program": "The DFT code and BoltzTraP2 26.3.1", "known_error": "In our tests on 28 metals, its plasma frequencies missed the measured ones by 13% in the median and were mostly too high, most of all in the magnets Fe and FeSn, at 1.7 and 2.6 times the measured."}, "notes": ["BoltzTraP2 interpolated the bands from 968 irreducible k-points. The sums over the Fermi surface are at 300 K, without spin–orbit coupling. The plasma frequency is Drude's, unscreened. All electrons are taken to have one mean free path λ, which isn't calculated. Correlations that make electrons heavier are left out.", "These are the figures of the magnetic order that is given, and can change much with that order.", "The remaining notes are on the crystal's structure and ground state.", "r²SCAN can give a metal moments that are too large, or that the real one lacks, and can choose the wrong order."], "caution": "The crystal's structure or ground state is in some doubt; see the notes after the results.", "structure": {"cell": {"a": 4.917, "c": 24.149}, "sites": [["Hf", "6c", 0, 0, 0.1382], ["Zr", "3a", 0, 0, 0], ["Cu", "3b", 0, 0, 0.5], ["Cu", "6c", 0, 0, 0.3331], ["Cu", "18h", 0.1653, 0.8347, 0.2495]], "relaxed_in": "r²SCAN", "starting_structure": "a calculated one from the Alexandria database"}, "values": {"plasma_frequency_eV": 3.57, "rms_fermi_velocity_1e5_m_per_s": 3.14, "resistivity_times_mean_free_path_1e-16_ohm_m2": 13.0, "lowest_plasma_frequency_eV": 3.01, "highest_plasma_frequency_eV": 3.82, "resistivity_times_mean_free_path_along_best_axis_1e-16_ohm_m2": 10.8, "resistivity_times_mean_free_path_along_worst_axis_1e-16_ohm_m2": 22.1, "spin_polarisation_of_current_percent": -16}, "ground_state": {"method": "r²SCAN", "program": "dft", "energy_above_hull_meV_per_atom": 75, "magnetic_order": "ferromagnetic", "kind_of_order_is_decided_in_this_method": false}, "notes_on_the_results": {"notes": ["The plasma frequency is 3.82 eV in the ab plane and 3.01 along c, with a root mean square of 3.57.", "The resistivity times λ is 10.8 × 10⁻¹⁶ Ω m² in the ab plane and 22.1 along c, with a harmonic mean of 13.0.", "The mean plasma frequency is 2.32 eV for the majority spin and 2.71 eV for the minority spin, which add in squares. In these sums the two spins have 0.30 and 0.39 states per eV and atom, with root-mean-square velocities of 3.08 and 3.18 × 10⁵ m/s. With one relaxation time, the current's spin polarisation is 16%, in favour of the minority spin.", "The remaining notes are on the crystal's structure and ground state.", "The magnetic order is undecided, since the lowest states are too close to rank with confidence."]}, "run_times": {"this_property": ["r²SCAN single point with band energies, 10 runs (12 atoms, 512 k-points, spin-polarised): from 15 s (bands at 58 k-points) to 94 s (bands at 320 k-points) on 16 vCPUs, summing to 10 min.", "BoltzTraP2, band interpolation and Boltzmann transport, 4 runs (12 atoms, 19 bands): from 6 s (132 irreducible k-points) to 10 s (968 irreducible k-points) on 4 vCPUs (Intel Xeon), summing to 29 s.", "Together these used 2.8 vCPU-hours."]}}